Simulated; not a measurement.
{"formula": "ScPd2Al", "space_group": "P4/mmm", "property": "relaxed structure and formation energy", "method": {"name": "r²SCAN", "program": "dft", "known_error": "On alloys and other crystals with few anions or none in our tests, it missed measured formation enthalpies by 0.05 eV per atom and volumes by 1.5% on average. Its competing phases and elements may have used any of our builds. Put on one zero, their energies agreed within 0.13 meV per atom in nine of ten, but about one magnetic run in fifty ended in another state."}, "notes": ["A learned potential took the relaxation's first steps, and DFT finished it. No distortion of lower symmetry was looked for, except any that an order of spins or orbitals brings, so the crystal may be unstable against one.", "The hull is built from a list of measured and predicted phases of these elements, in the same method. Most of those were relaxed by a learned potential and then loosely by DFT, which in a few left the potential's cell as it was.", "In our tests the cohesive energies of 22 transition metals missed by 0.4 eV per atom on average, and a compound carries its elements' errors in proportion.", "The states at the Fermi level are averaged over about 0.1 eV.", "The formation energy is relative to hcp Sc (ferromagnetic in r²SCAN, unlike the real metal; the moments lower that metal by about 40 meV per Sc atom), fcc Pd (ferromagnetic in r²SCAN, unlike the real metal; the moments lower that metal by about 10 meV per Pd atom) and fcc Al."], "structure": {"cell": {"a": 3.179, "c": 6.352}, "sites": [["Sc", "1a", 0, 0, 0], ["Pd", "2h", 0.5, 0.5, 0.2721], ["Al", "1b", 0, 0, 0.5]], "relaxed_in": "r²SCAN", "before_relaxation": {"source": "a calculated one from the Alexandria database", "space_group": "P4/mmm", "cell": {"a": 3.256, "c": 6.185}, "sites": [["Sc", "1a", 0, 0, 0], ["Pd", "2h", 0.5, 0.5, 0.2687], ["Al", "1b", 0, 0, 0.5]]}}, "values": {"formation_energy_eV_per_atom": -0.888, "energy_above_hull_meV_per_atom": 77, "cohesive_energy_eV_per_atom": 4.84, "band_gap_eV": 0.0, "states_at_fermi_level_per_eV_per_atom": 0.48, "unenhanced_sommerfeld_coefficient_mJ_per_K2_per_mol_of_atoms": 1.12, "density_g_per_cm3": 7.37, "volume_Å3_per_atom": 16.05, "magnetic_order": "none", "dimensions_of_bonding": 3, "is_polar": false, "nearest_neighbours_Å": {"Pd–Al": 2.67, "Sc–Pd": 2.84}, "neighbours": {"Sc": "8 Pd at 2.84 Å, 2 Al at 3.18 Å and 4 Sc at 3.18 Å", "Pd": "4 Al at 2.67 Å, 4 Sc at 2.84 Å and 5 Pd (1 at 2.90 and 4 at 3.18 Å)", "Al": "8 Pd at 2.67 Å, 2 Sc at 3.18 Å and 4 Al at 3.18 Å"}, "lowest_mixture_of_other_formulas": [{"formula": "Sc2Pd3Al", "space_group": "P-3m1", "share_of_atoms": 0.75, "formation_energy_eV_per_atom": -0.931, "structure_is_from": "Alexandria"}, {"formula": "PdAl", "space_group": "P2_13", "share_of_atoms": 0.25, "formation_energy_eV_per_atom": -0.926, "structure_is_from": "the Materials Project"}], "energy_above_that_mixture_meV_per_atom": 42}, "notes_on_the_results": {"notes": ["The crystal lies 77 meV per atom above another structure of this formula, one from the Materials Project in space group Fm-3m. That structure has a formation energy of −0.965 eV per atom and 15.9 Å³ per atom, and is listed with 4 atoms in its primitive cell. On its own mesh of k-points, that structure's gap is zero in r²SCAN. The Materials Project or the COD lists a sample in that space group.", "No lower state came from starting with parallel or opposed spins."]}, "run_times": {"relaxation_and_ground_state": ["The learned potential PET-MAD, first guess at the structure, which DFT may not use (4 atoms): 6 s on 4 vCPUs (AMD EPYC).", "r²SCAN single point, 10 runs: from 4 s (4 atoms, 486 k-points, light settings) to 13 s (8 atoms, 256 k-points, spin-polarised, light settings) on 4 vCPUs (Intel Xeon), summing to 79 s.", "r²SCAN relaxation (4 atoms, 576 k-points, 10 steps): 13 s on 4 vCPUs (Intel Xeon).", "r²SCAN relaxation (4 atoms, 3,150 k-points, 9 steps): 14 s on 16 vCPUs (Intel Xeon).", "r²SCAN single point with band energies (4 atoms, 648 k-points, bands at 306 k-points): 11 s on 4 vCPUs (Intel Xeon).", "Together these used 11 vCPU-minutes."]}}